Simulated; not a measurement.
{"formula": "PtBe5", "space_group": "F-43m", "property": "infrared spectrum", "method": {"name": "r²SCAN, from the harmonic vibrations at Γ and the Born charges", "program": "dft", "known_error": "In our tests of r²SCAN on 200 measured infrared and Raman lines of 41 crystals, half of the frequencies were within 1.6% and nine in ten within 7%, soft ones worst, but no intensity was compared with a measurement."}, "notes": ["The lines are at their harmonic, transverse frequencies. Stability away from Γ wasn't calculated. Intensities are areas, averaged over directions and for a mole of the formula as it's written. A relative one has the largest as 100, and is null where symmetry forbids the line. Only the main shares of the kinetic energy are given.", "The values leave out spin–orbit coupling.", "The remaining notes are on the crystal's structure and ground state.", "In an intermetallic compound, boride, carbide or silicide of a transition metal, the gap in r²SCAN can be too wide as well as too narrow."], "caution": "Some of these results are doubtful; see the notes after them.", "structure": {"cell": {"a": 5.961}, "sites": [["Pt", "4a", 0, 0, 0], ["Be", "4c", 0.25, 0.25, 0.25], ["Be", "16e", 0.6245, 0.6245, 0.6245]], "relaxed_in": "r²SCAN", "starting_structure": "a calculated one from the Materials Project"}, "values": {"infrared_active_lines": 3, "strongest_line_cm-1": null}, "ground_state": {"method": "r²SCAN", "program": "dft", "energy_above_hull_meV_per_atom": 0, "magnetic_order": "none"}, "notes_on_the_results": {"notes": ["In r²SCAN the gap is only 0.12 eV, under the 0.3 eV that we ask of an infrared spectrum. So the spectrum's numbers are only as calculated, and none but the number of lines counts as a value.", "By symmetry, the optical modes are A1 + E, seen in Raman spectra alone; 3T2, seen in both Raman and infrared spectra; and T1, seen in neither.", "The Born charges, as means over directions and each element's atoms, are −5.08 for Pt and 1.02 for Be. A line's dipole needn't follow from the mean Born charges, since their principal values run from 0.65 to 2.40 for Be. A flat surface's strongest phonon polariton, at which the permittivity is −1, lies at 342 cm⁻¹."]}, "run_times": {"this_property": ["r²SCAN DFPT Γ-point phonons, permittivity and Born charges with their ground state (6 atoms, 9×9×9 k-mesh, 11×11×11 k-mesh for the density and further k-points of its own for the field's response): 13 s on 16 vCPUs (AMD EPYC)."]}}